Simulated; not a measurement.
{"formula": "Mg14NbCu", "space_group": "P-6m2", "property": "relaxed structure and formation energy", "method": {"name": "r²SCAN", "program": "dft", "known_error": "On alloys and other crystals with few anions or none in our tests, it missed measured formation enthalpies by 0.05 eV per atom and volumes by 1.5% on average. Its competing phases and elements may have used any of our builds. Put on one zero, their energies agreed within 0.13 meV per atom in nine of ten, but about one magnetic run in fifty ended in another state."}, "notes": ["A learned potential took the relaxation's first steps, and DFT finished it. No distortion of lower symmetry was looked for, except any that an order of spins or orbitals brings, so the crystal may be unstable against one.", "The hull is built from a list of measured and predicted phases of these elements, in the same method. Most of those were relaxed by a learned potential and then loosely by DFT, which in a few left the potential's cell as it was.", "In our tests the cohesive energies of 22 transition metals missed by 0.4 eV per atom on average, and a compound carries its elements' errors in proportion.", "The states at the Fermi level are averaged over about 0.1 eV.", "A label such as Mg1 counts that element's sites, in the structure's order.", "The formation energy is relative to hcp Mg, bcc Nb and fcc Cu.", "The relaxed crystal is itself among the listed phases, one from the Materials Project.", "A non-collinear magnetic order, of which none was calculated, may be lower."], "caution": "Some of these results are doubtful; see the notes after them.", "structure": {"cell": {"a": 6.245, "c": 9.926}, "sites": [["Mg", "2g", 0, 0, 0.2436], ["Mg", "3j", 0.8298, 0.1702, 0], ["Mg", "3k", 0.835, 0.165, 0.5], ["Mg", "6n", 0.4925, 0.5075, 0.2542], ["Nb", "1c", "1/3", "2/3", 0], ["Cu", "1d", "1/3", "2/3", 0.5]], "relaxed_in": "r²SCAN", "before_relaxation": {"source": "a calculated one from the Alexandria database", "space_group": "P-6m2", "cell": {"a": 6.256, "c": 9.956}, "sites": [["Mg", "2g", 0, 0, 0.244], ["Mg", "3j", 0.8304, 0.1696, 0], ["Mg", "3k", 0.8344, 0.1656, 0.5], ["Mg", "6n", 0.492, 0.508, 0.2522], ["Nb", "1c", "1/3", "2/3", 0], ["Cu", "1d", "1/3", "2/3", 0.5]]}}, "values": {"formation_energy_eV_per_atom": 0.087, "energy_above_hull_meV_per_atom": 105, "cohesive_energy_eV_per_atom": 2.06, "band_gap_eV": 0.0, "states_at_fermi_level_per_eV_per_atom": 0.42, "unenhanced_sommerfeld_coefficient_mJ_per_K2_per_mol_of_atoms": 0.98, "density_g_per_cm3": 2.46, "volume_Å3_per_atom": 20.95, "magnetic_order": "antiferromagnetic", "kind_of_order_is_decided_in_this_method": true, "net_moment_μB_per_formula_unit": 0.0, "dimensions_of_bonding": 3, "is_polar": false, "nearest_neighbours_Å": {"Mg–Mg": 2.98, "Mg–Cu": 2.99, "Mg–Nb": 3.05}, "neighbours": {"Mg1": "12 Mg (3 at 3.04, 3 at 3.11 and 6 at 3.13 Å) [anticuboctahedron]", "Mg2": "10 Mg at 3.04 to 3.19 Å and 2 Nb at 3.12 Å [anticuboctahedron]", "Mg3": "10 Mg at 3.06 to 3.15 Å and 2 Cu at 3.12 Å [anticuboctahedron]", "Mg4": "10 Mg at 2.98 to 3.26 Å, 1 Cu at 2.99 Å and 1 Nb at 3.05 Å [anticuboctahedron]", "Nb": "12 Mg (6 at 3.05 and 6 at 3.12 Å) [anticuboctahedron]", "Cu": "12 Mg (6 at 2.99 and 6 at 3.12 Å) [anticuboctahedron]"}, "lowest_mixture_of_other_formulas": [{"formula": "Mg", "share_of_atoms": 0.75}, {"formula": "Mg2Cu", "space_group": "Fddd", "share_of_atoms": 0.188, "formation_energy_eV_per_atom": -0.095, "structure_is_from": "the Materials Project"}, {"formula": "Nb", "share_of_atoms": 0.062}], "energy_above_that_mixture_meV_per_atom": 105}, "notes_on_the_results": {"notes": ["Learned potentials relaxed some other structures of this formula and put them higher, and DFT didn't calculate them, so one may still be lower. The nearest is in space group Amm2, and is estimated to lie about 10 meV per atom higher.", "Only some starts reach its moments, and DFT often gives such a metal moments that the real one lacks, so this one's may not be real."]}, "run_times": {"relaxation_and_ground_state": ["The learned potential PET-MAD, first guess at the structure, which DFT may not use (16 atoms): 11 s on 4 vCPUs (Intel Xeon).", "r²SCAN single point, 5 runs (16 atoms): from 16 s (48 k-points, spin-polarised) to 2.1 min (144 k-points, spin-polarised, light settings) on 4 vCPUs, summing to 4.8 min.", "r²SCAN single point, 6 runs: from 12 s (16 atoms, 847 k-points) to 6.9 min (32 atoms, 576 k-points, spin-polarised) on 16 vCPUs, summing to 9.4 min.", "r²SCAN relaxation, 6 runs (spin-polarised): from 27 s (16 atoms, 144 k-points, 5 steps) to 5.7 min (32 atoms, 576 k-points, 4 steps) on 16 vCPUs, summing to 9.5 min.", "r²SCAN single point with band energies (32 atoms, 576 k-points, bands at 83 k-points, spin-polarised): 5.6 min on 16 vCPUs (AMD EPYC).", "Together these used 6.9 vCPU-hours."]}}